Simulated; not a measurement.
{"formula": "Li2Mg2US6", "space_group": "C2/m", "property": "orbital make-up of the electronic states", "method": {"name": "r²SCAN, with Löwdin's projections of the states", "program": "our DFT code", "known_error": "In our tests on 61 crystals, our DFT code and VASP agreed within 0.05 eV on a centre and 1 point on a share nine times in ten, but another choice of orbitals often changes a share by 10 to 60% of itself, and typically moves a centre by 0.1 eV, or by 0.3 for an early metal's d and 0.7 for a metal's p."}, "notes": ["Our DFT code projects the states on free atoms' orbitals, made orthogonal by Löwdin's method, and our own script averages over energy, so counts and shares are approximate.", "A shell's centre is the mean energy of the middle 80% of its filled states, over all its element's atoms, and its marks are the means around their 10% and 90% points. Its count includes its share of the bonds, so a formally empty shell has one too.", "Energies are from the valence-band top, and states are counted down to −12 eV, or −17 for U 6d and S 3p. A shell may have gaps between its marks, so its centre is a mean and needn't be a level. Weight in a distant band can pull a mark far out, and the centre too.", "In reality the 5f states of U are much changed by spin–orbit coupling and by correlation, which are left out, so their figures are only a rough guide.", "The shares of the highest filled and the lowest empty state are means over any states that are degenerate with them. Those within 0.3 eV can differ, since a flatter band nearby can outweigh that state.", "The rest of the states lies in shells that aren't named, such as most elements' outer s, or in no orbital, as between the atoms. Most metals' empty p shells aren't projected on, so their neighbours' counts and shares take in part of that weight.", "The d shell of U is wide enough to take in part of the neighbours' states, so its weight in the filled states can be too high.", "The remaining notes are on the crystal's structure and ground state.", "With spin–orbit coupling a gap in r²SCAN is usually too narrow, so it needn't be nearer the real one than the gap without."], "values": {"filled_shells": {"U 6d": {"electrons_per_atom": 3.0, "centre_eV": null, "lower_mark_eV": null, "upper_mark_eV": -1.7}, "U 5f": {"electrons_per_atom": 2.8, "centre_eV": -1.23, "lower_mark_eV": -2.6, "upper_mark_eV": -0.6}, "S 3p": {"electrons_per_atom": 4.8, "centre_eV": -1.85, "lower_mark_eV": -3.5, "upper_mark_eV": -0.6}}, "shares_within_0.3_eV_of_the_valence_band_top_percent": {"S 3p": 96, "U 5f": 2, "the rest": 2}, "shares_within_0.3_eV_of_the_conduction_band_bottom_percent": {"U 5f": 99, "S 3p": 1}, "shares_of_the_highest_filled_state_percent": {"S 3p": 98, "the rest": 1}, "shares_of_the_lowest_empty_state_percent": {"U 5f": 99, "the rest": 1}}, "structure": {"cell": {"a": 6.445, "b": 11.056, "c": 6.483, "beta": 108.96}, "sites": [["Li", "4g", 0, 0.1656, 0], ["Mg", "4h", 0, 0.3323, 0.5], ["U", "2c", 0, 0, 0.5], ["S", "4i", 0.2477, 0, 0.2646], ["S", "8j", 0.239, 0.1653, 0.7395]], "relaxed_in": "r²SCAN", "starting_structure": "a calculated one from the Alexandria database"}, "ground_state": {"method": "r²SCAN", "program": "our DFT code", "energy_above_hull_meV_per_atom": 62, "magnetic_order": "none"}, "notes_on_the_results": {"notes": ["Part of U 6d lies far down, among the s bands, which pull its lower mark down to −11.8 eV, and can pull its centre too, which comes out at −4.77 eV, so neither is given as a value.", "The remaining notes are on the crystal's structure and ground state.", "At its size, the gap in r²SCAN is typically 20 to 40% too narrow, by our tests, and can be under half the real one."]}, "run_times": {"this_property": ["Our DFT code, r²SCAN single point with density of states (11 atoms, 180 k-points, 1,089-point k-mesh for the density of states): 36 s on 16 vCPUs (Intel Xeon)."]}}